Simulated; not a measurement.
{"molecule": "SeH(SMe)", "what": "The cross section and rate for the ionisation of hydrido(methanethiolato)selenium by electrons, with its polarisability, in the gas", "formula": "CH4SSe", "ligands": {"SMe": "methanethiolato"}, "about": "Each species is calculated as one molecule in vacuum, in its lowest form found. Molecules are chosen to fill series, and some have never been made.", "series": ["The ions of MH(SMe), in the gas", "The ions of Se(SMe)X, in the gas", "The ions of SeHX, in the gas", "The ions of SeH₂₋ₙ(SMe)ₙ, in the gas"], "method": {"structure": "The lowest form found of the neutral, a singlet, from starts that the learned potential OrbMol-v2 proposed. It was relaxed in ωB97X-D3(BJ), in PySCF.", "cross_section": "The binary-encounter-Bethe (BEB) model of Kim and Rudd (Phys. Rev. A 50, 3954), a formula with no fitted constant, on the binding and kinetic energies of Hartree–Fock orbitals from PySCF 2.15.1. Those are in def2-TZVP. The level with the largest share (60%) of the orbital that ωB97X-D3(BJ)'s ion lacks is moved to ωB97M-V's vertical ionisation energy, as is any that lies above that, and the others keep Hartree–Fock's energies, which are often too deep. The rates depend strongly on those levels, so they're rougher than the peak. It's the total over all the ions that a collision gives, but leaves out excitation followed by autoionisation. Orbitals of like energies are listed together. Atoms beyond Ne have that basis uncontracted, and SBKJC core potentials, after Huo and Kim (Chem. Phys. Lett. 319, 576). Ionisation from those cores is left out.", "on_G₀W₀'s_levels": "The same sum, on ωB97X-D3(BJ)'s orbitals in that basis, with their binding energies from PySCF's G₀W₀ (density-fitted, by analytic continuation), and with no level moved. Each estimates a band of the photoelectron spectrum, without spin–orbit coupling, though beyond about 20 eV a real band often breaks up into satellites. Levels that DFT puts deeper than 40 eV only keep DFT's energies, and are marked so. A level's make-up is Löwdin's, in the free atoms' orbitals.", "dipole_and_polarisability": "ωB97M-V without its VV10 term, in PySCF, with all electrons in x2c-TZVPPall and diffuse functions. The polarisability is the electronic part alone, from the dipole in small static fields."}, "checks_against_measurements": ["On 13 measured peak cross sections of main-group molecules (etchants, CO2 and halides of Si, Ga, Ge and Sn), BEB on Hartree–Fock's levels is off by a mean of 1.54 Å² (20.6%), and it misses the limits that were set beforehand (20% in values, 50% in their differences, and 85% of those with the right sign). Its mean signed error is -9.8%, and its largest is 3.71 Å². Its differences between related molecules are 38% off, and 10 of the 11 that are clearly not zero have the right sign. On those 13, BEB on G₀W₀'s levels is off by 22.7%, and misses the limits too. On 7 more (alcohols, oxides of nitrogen and C2H2), which are too few to judge, the two are off by 12.5% and 20.6%, or 16.1% and 19.5% with a rough value for SiMe4.", "The rates, and the cross sections away from the peak, aren't checked.", "On 240 measured photoelectron bands up to 20 eV, of 50 small closed-shell molecules with no metal (matched in order), G₀W₀ is off by a mean of 0.24 eV (1.6%) and at most 1.0 eV, which passes the limit of 3% that was set beforehand. On 58 measured first bands of closed shells, many with heavy atoms, G₀W₀ is off by a mean of 0.15 eV (1.3%) and at most 0.5 eV, which passes the limit of 3% that was set beforehand. Radicals' aren't checked.", "On 16 measured polarisabilities (of hydrides, halides, three metallocenes and OsO4), ωB97M-V is off by a mean of 0.31 Å³ (3.6%), which passes the limit of 6% that was set beforehand, as do its trends. It had no case like this one, so this counts as unchecked."], "vertical_ionisation_energy_eV": {"ωB97M-V": 9.15, "PBE0-D3(BJ)": 9.02, "r²SCAN-D4": 8.94, "B2GP-PLYP-D3(BJ)": 9.12, "CCSD(T)": 9.22}, "Hartree–Fock_orbitals_[binding_eV,kinetic_eV,electrons]": [[9.5, 17.8, 2], [9.8, 20.3, 2, "moved to the ionisation energy"], [11.9, 19.3, 2], [13.7, 20.4, 2], [14.7, 20.8, 2], [16.3, 24.3, 4], [22.1, 19.3, 2], [25.8, 21.1, 2], [28.9, 18.3, 2], [306.4, 435.9, 2]], "BEB_cross_section_Å²": {"10 eV": 0.277, "12 eV": 1.14, "15 eV": 2.68, "20 eV": 5.35, "30 eV": 8.73, "50 eV": 11.1, "70 eV": 11.2, "100 eV": 10.5, "200 eV": 7.89, "500 eV": 4.43, "1000 eV": 2.63}, "its_peak": {"eV": 62, "Å²": 11.3}, "BEB_rate_coefficient_for_Maxwellian_electrons_m³_per_s": {"kT = 2 eV": {"value": 5.4e-16, "with_the_methods'_highest_and_lowest_ionisation_energies": [5.3e-16, 5.8e-16]}, "kT = 3 eV": {"value": 3.7e-15, "with_the_methods'_highest_and_lowest_ionisation_energies": [3.6e-15, 3.9e-15]}, "kT = 5 eV": {"value": 2e-14, "with_the_methods'_highest_and_lowest_ionisation_energies": [2e-14, 2.1e-14]}, "kT = 10 eV": {"value": 9.2e-14, "with_the_methods'_highest_and_lowest_ionisation_energies": [9.2e-14, 9.4e-14]}}, "on_G₀W₀'s_levels": {"G₀W₀_levels_[binding_eV,kinetic_eV,electrons,make-up]": [[9.2, 19.7, 2, "49% S 3p, 40% Se 4p"], [9.4, 19.3, 2, "51% Se 4p, 39% S 3p"], [11.5, 20.0, 2, "44% S 3p, 35% Se 4p"], [13.0, 20.6, 2, "32% Se 4p, 27% S 3p"], [14.0, 21.7, 2, "29% Se 4p, 24% C 2p"], [15.3, 24.0, 4, "51% C 2p, 30% H 1s"], [19.7, 21.0, 2, "36% S 3s"], [22.8, 22.3, 2, "42% Se 4s, 24% C 2s"], [24.9, 16.5, 2, "37% S 3s, 20% Se 4s"], [280.3, 435.5, 2, "99% C 1s", "DFT's"]], "BEB_cross_section_Å²": {"10 eV": 0.284, "12 eV": 1.18, "15 eV": 2.85, "20 eV": 5.77, "30 eV": 9.5, "50 eV": 11.9, "70 eV": 12.1, "100 eV": 11.2, "200 eV": 8.4, "500 eV": 4.69, "1000 eV": 2.79}, "its_peak": {"eV": 61, "Å²": 12.1}, "BEB_rate_coefficient_for_Maxwellian_electrons_m³_per_s": {"kT = 2 eV": 5.6e-16, "kT = 3 eV": 3.9e-15, "kT = 5 eV": 2.2e-14, "kT = 10 eV": 9.9e-14}, "agreement": "Its first level, at 9.24 eV, is 1% above ωB97M-V's vertical ionisation energy without its spin–orbit shift. Its peak is 7% above that on Hartree–Fock's levels, and its rate at kT = 3 eV is 6% above theirs."}, "in_ωB97M-V": {"dipole_moment_D": 1.53, "mean_polarisability_Å³": 9.63}, "atoms_in_ωB97X-D3(BJ)_Å": "Se 0.000 0.000 0.000; H -0.910 -0.792 0.839; C -0.304 -1.842 -2.475; S -1.038 -0.302 -1.884; H -0.554 -2.671 -1.814; H 0.777 -1.745 -2.563; H -0.732 -2.027 -3.464", "run_times": ["ωB97X-D3(BJ) relaxations of a neutral species, with its vibrations, and its single points in four functionals and with spin–orbit coupling, and its ions at that structure, its Hartree–Fock orbitals and its dipole in small fields, in PySCF (7 atoms): 228 s on 4 vCPUs (Intel Xeon).", "ωB97X-D3(BJ) single points of a neutral and its cation, with the neutral's Hartree–Fock orbitals and G0W0 levels, in PySCF (7 atoms): 42 s on 4 vCPUs (AMD EPYC)."]}